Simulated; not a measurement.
{"formula": "Ba5RhAu", "space_group": "C2/c", "property": "plasma frequency and Fermi velocity", "method": {"name": "r²SCAN", "program": "The DFT code and BoltzTraP2 26.3.1", "known_error": "In our tests on 28 metals, its plasma frequencies missed the measured ones by 13% in the median and were mostly too high, most of all in the magnets Fe and FeSn, at 1.7 and 2.6 times the measured."}, "notes": ["BoltzTraP2 interpolated the bands from 1938 irreducible k-points. The sums over the Fermi surface are at 300 K, without spin–orbit coupling. The plasma frequency is Drude's, unscreened. All electrons are taken to have one mean free path λ, which isn't calculated. Correlations that make electrons heavier are left out."], "values": {"plasma_frequency_eV": 1.25, "rms_fermi_velocity_1e5_m_per_s": 2.4, "resistivity_times_mean_free_path_1e-16_ohm_m2": 80.7, "lowest_plasma_frequency_eV": 1.18, "highest_plasma_frequency_eV": 1.3, "resistivity_times_mean_free_path_along_best_axis_1e-16_ohm_m2": 75.7, "resistivity_times_mean_free_path_along_worst_axis_1e-16_ohm_m2": 91.8}, "structure": {"cell": {"a": 11.904, "b": 10.353, "c": 11.85, "beta": 110.16}, "sites": [["Ba", "4e", 0, 0.738, 0.25], ["Ba", "8f", 0.1097, 0.3085, 0.1464], ["Ba", "8f", 0.1928, 0.0282, 0.5106], ["Rh", "4c", 0.25, 0.25, 0], ["Au", "4e", 0, 0.0545, 0.25]], "relaxed_in": "r²SCAN", "starting_structure": "a calculated one from the Alexandria database"}, "ground_state": {"method": "r²SCAN", "program": "dft", "energy_above_hull_meV_per_atom": 70, "magnetic_order": "none"}, "notes_on_the_results": {"notes": ["The plasma frequency is 1.30 eV along b, 1.26 at 12° from [10−1] and 1.18 at 12° from [101], with a root mean square of 1.25. On their own k-mesh, these sums have 0.51 states per eV and atom at the Fermi level.", "The resistivity times λ is 75.7 × 10⁻¹⁶ Ω m² along b, 76.5 at 12° from a and 91.8 at 12° from the normal to the ab plane, with a harmonic mean of 80.7."]}, "run_times": {"this_property": ["r²SCAN single point with band energies, 10 runs (14 atoms, 64 k-points): from 21 s (bands at 42 k-points) to 2.5 min (bands at 969 k-points) on 16 vCPUs (Intel Xeon), summing to 16 min.", "BoltzTraP2, band interpolation and Boltzmann transport, 5 runs (14 atoms): from 3 s (10 bands, 42 irreducible k-points) to 25 s (10 bands, 1,938 irreducible k-points) on 4 vCPUs (AMD EPYC), summing to 41 s.", "Together these used 4.2 vCPU-hours."]}}